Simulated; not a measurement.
{"formula": "BaCrSi4O10", "space_group": "P4/ncc", "property": "lattice thermal conductivity", "of": {"temperature_K": 600}, "method": {"name": "the phonons' Boltzmann equation by relaxation times, with three-phonon and isotope scattering but none by spins, and wave-like tunnelling between branches, on forces from r²SCAN+U", "program": "The DFT code and phono3py 4.13, with our own scripts for the force constants", "known_error": "In our tests near 300 K, some in PBEsol, crystals that were too anharmonic for this method or had imaginary modes came out at 0.3 to 4 times the measured value."}, "notes": ["The forces are those of the antiferromagnetic state that was calculated, at 0 K. Heat that the spins carry is left out, and so is their scattering of phonons. That scattering would lower the lattice's part, above all where the spins are disordered. In our test at 300 K, MnF₂, MnO and MnTe, and NiO and Fe₂O₃ with a U, came out at 0.7 to 1.4 times their measured conductivities, but Cr₂O₃ at 3.4 times.", "An element's sites are numbered in the order in which the structure lists them.", "Wavevectors q are in the reciprocal axes of the conventional cell.", "The remaining notes are on the crystal's structure and ground state.", "In our tests on oxides, the gap in r²SCAN with a U missed measured ones by 0.5 eV on average, and was about as often too wide as too narrow.", "r²SCAN+U can choose the wrong magnetic order, or give one to a crystal that really has none."], "caution": "Some of these results are doubtful; see the notes after them.", "values": {"conductivity_W_per_m_K": null}, "structure": {"origin_choice": 2, "cell": {"a": 7.546, "c": 16.19}, "sites": [["Ba", "4b", 0.75, 0.25, 0], ["Cr", "4c", 0.25, 0.25, 0.0924], ["Si", "16g", 0.0174, 0.0664, 0.3456], ["O", "8f", 0.5285, 0.4715, 0.25], ["O", "16g", 0.0035, 0.2206, 0.8631], ["O", "16g", 0.0235, 0.1139, 0.0903]], "relaxed_in": "r²SCAN+U (U = 1 eV on Cr)", "starting_structure": "a measured one from the Crystallography Open Database"}, "ground_state": {"method": "r²SCAN+U", "program": "dft", "energy_above_hull_meV_per_atom": 6, "magnetic_order": "antiferromagnetic", "kind_of_order_is_decided_in_this_method": false}, "notes_on_the_results": {"notes": ["The conductivity isn't settled, since the fitted force constants give imaginary phonons, among them one of 16i cm⁻¹ at q = (1/6, 1/6, 0) (in the Brillouin zone of P4/ncc), with 69% of its kinetic energy on O (35% on O3 and 24% on O1), 13% on Cr and 12% on Si, so the crystal may be unstable at 0 K in this method, though the error from the fit or the k-points can be as large in a soft mode.", "With the imaginary modes simply left out, phono3py gives 1.4 W/(m K) at 600 K, as a mean over directions, with principal values from 0.93 to 1.7. That is by relaxation times and tunnelling, and without four-phonon scattering. It may be far off, and counts as no value. In our test in DFT, five real crystals with modes of up to 110i cm⁻¹ came out at 0.3 to 1.9 times their measured conductivities.", "In its harmonic spectrum, by frozen waves, a mode at Γ or on the zone's boundary is too soft, beside the calculation's noise, to be sure of its frequency or that it's real.", "The remaining notes are on the crystal's structure and ground state.", "The magnetic order is undecided, since the lowest states are too close to rank with confidence.", "The gap depends on the order: in r²SCAN+U and on the same k-points, another state, with a net moment of 4.0 μB per formula unit, has a gap that is 0.21 eV narrower."]}, "run_times": {"this_property": ["Drawing of randomly displaced supercells: 4 s on 4 vCPUs (Intel Xeon).", "r²SCAN+U single point, 26 runs (spin-polarised): from 49 s (192 atoms, 2 k-points) to 5.4 min (320 atoms, 3 k-points) on 16 vCPUs (AMD EPYC), summing to 58 min.", "PBEsol+U single point, 3 runs (64 atoms, spin-polarised): from 33 s (18 k-points) to 76 s (75 k-points) on 16 vCPUs (AMD EPYC), summing to 2.6 min.", "PBEsol+U search for the lowest filling of the orbitals (64 atoms, 4 k-points, spin-polarised, light settings): 57 s on 4 vCPUs (AMD EPYC).", "PBEsol+U relaxation (64 atoms, 18 k-points, spin-polarised, 5 steps): 71 s on 16 vCPUs (AMD EPYC).", "PBEsol+U single point with band energies, 2 runs (64 atoms, 75 k-points, spin-polarised): 75 s (bands at 3 k-points) and 1.7 min (bands at 15 k-points) on 16 vCPUs (AMD EPYC).", "PBEsol+U DFPT permittivity and Born charges with their ground state (64 atoms, 18 k-points, spin-polarised): 11 min on 16 vCPUs (AMD EPYC).", "phono3py, harmonic phonons, after a fit of force constants to given forces (64 atoms, 75 q-points): 2.9 min on 16 vCPUs (AMD EPYC).", "phono3py, phonon Boltzmann transport by relaxation times with three-phonon scattering, after a fit of force constants to given forces (64 atoms, 75 q-points): 6.3 min on 16 vCPUs (AMD EPYC).", "Together these used 23 vCPU-hours."]}}